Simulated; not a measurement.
{"formula": "Sr2CoOsO6", "space_group": "P-1", "property": "plasma frequency and Fermi velocity", "method": {"name": "r²SCAN+U (U = 2.3 eV on Co)", "program": "The DFT code and BoltzTraP2 26.3.1", "known_error": "In our tests on 28 metals, its plasma frequencies missed the measured ones by 13% in the median and were mostly too high, most of all in the magnets Fe and FeSn, at 1.7 and 2.6 times the measured."}, "notes": ["BoltzTraP2 interpolated the bands from 1156 irreducible k-points. The sums over the Fermi surface are at 300 K, without spin–orbit coupling. The plasma frequency is Drude's, unscreened. All electrons are taken to have one mean free path λ, which isn't calculated. Correlations that make electrons heavier are left out.", "These figures depend on the U, and this method can leave a real Mott insulator metallic.", "These are the figures of the magnetic order that is given, and can change much with that order.", "The remaining notes are on the crystal's structure and ground state.", "The ground state's two gaps alone don't show whether spin–orbit coupling has inverted the bands.", "The magnetic orders were compared without spin–orbit coupling, which is strong on Os, and can change which is lowest.", "r²SCAN+U can choose the wrong magnetic order, or give one to a crystal that really has none.", "With a U, an order of the d orbitals can distort a crystal far more than it really does."], "caution": "Some of these results are doubtful; see the notes after them.", "structure": {"cell": {"a": 5.495, "b": 5.542, "c": 5.587, "alpha": 119.35, "beta": 119.03, "gamma": 90.2}, "sites": [["Sr", "2i", 0.2507, 0.7473, 0.5005], ["Co", "1a", 0, 0, 0], ["Os", "1e", 0.5, 0.5, 0], ["O", "2i", 0.2122, 0.2865, 0.9806], ["O", "2i", 0.2539, 0.2875, 0.5179], ["O", "2i", 0.314, 0.7949, 0.038]], "relaxed_in": "r²SCAN+U (U = 2.3 eV on Co)", "starting_structure": "a calculated one from the Materials Project"}, "values": {"plasma_frequency_eV": 0.31, "rms_fermi_velocity_1e5_m_per_s": 0.71, "resistivity_times_mean_free_path_1e-16_ohm_m2": 408, "lowest_plasma_frequency_eV": 0.14, "highest_plasma_frequency_eV": 0.44, "resistivity_times_mean_free_path_along_best_axis_1e-16_ohm_m2": 237, "resistivity_times_mean_free_path_along_worst_axis_1e-16_ohm_m2": null}, "ground_state": {"method": "r²SCAN+U", "program": "dft", "energy_above_hull_meV_per_atom": 0, "magnetic_order": "antiferromagnetic"}, "notes_on_the_results": {"notes": ["The plasma frequency is 0.44 eV at 20° from a, 0.29 at 20° from b and 0.14 normal to the ab plane, with a root mean square of 0.31. On their own k-mesh, these sums have 0.090 states per eV and atom at the Fermi level.", "The resistivity times λ is 237 × 10⁻¹⁶ Ω m² at 21° from a, 420 at 21° from b and 1300 normal to the ab plane, with a harmonic mean of 408. A product of over 999 isn't given as a value, since it is only rough, and the k-mesh's noise can make it far too low.", "A plasma frequency under 0.2 eV may be mostly the k-mesh's noise.", "In this method it has few carriers, whose number rests on a slight overlap of the bands, so these figures are only rough.", "The remaining notes are on the crystal's structure and ground state.", "The crystal's relaxation began in space group I4/m with 10 atoms in the primitive cell, and didn't keep that symmetry.", "The crystal comes out as a metal with its U, which suits insulators: a U favours moments, and an order of charges or orbitals that would open a gap can be missed."]}, "run_times": {"this_property": ["r²SCAN+U single point with band energies, 6 runs (20 atoms, 450 k-points, spin-polarised): from 62 s (bands at 148 k-points) to 93 s (bands at 578 k-points) on 16 vCPUs (AMD EPYC), summing to 8.1 min.", "BoltzTraP2, band interpolation and Boltzmann transport, 3 runs (20 atoms, 6 bands): from 4 s (148 irreducible k-points) to 9 s (1,156 irreducible k-points) on 4 vCPUs (AMD EPYC), summing to 17 s.", "Together these used 2.2 vCPU-hours."]}}